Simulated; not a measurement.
{"formula": "HfS3", "space_group": "P2_1/m", "property": "point defect", "of": {"defect": "As on S's site", "site": ["S", "2e", 0.0302, 0.25, 0.8277]}, "method": {"name": "HSE06 supercell at one k-point, with the atoms held where r²SCAN+rVV10 left them after a search in PBEsol, and corrected for its size", "program": "VASP 6.6.1, with our DFT code for the band gap and the permittivities, and pydefect 0.10.1 for the correction", "known_error": "Only two deep acceptors' levels were checked, which were 0.06 and 0.13 eV deeper than measured."}, "notes": ["Only the nearest neighbours are listed, so longer bonds may be left out.", "The remaining notes are on the crystal's structure and ground state.", "The gap in r²SCAN+rVV10 is typically 20 to 30% too narrow, by our tests."], "caution": "Some of these results are doubtful; see the notes after them.", "values": {"host_band_gap_eV": 1.97, "stable_charges": [3, 2, 1, 0, -1], "transition_levels": [{"charges": "+3/+2", "above_valence_band_eV": 0.31, "below_conduction_band_eV": 1.67}, {"charges": "+2/+1", "above_valence_band_eV": 0.47, "below_conduction_band_eV": 1.51}, {"charges": "+1/0", "above_valence_band_eV": 1.12, "below_conduction_band_eV": 0.85}, {"charges": "0/-1", "above_valence_band_eV": 1.31, "below_conduction_band_eV": 0.66}]}, "structure": {"cell": {"a": 5.104, "b": 3.596, "c": 8.987, "beta": 97.43}, "sites": [["Hf", "2e", 0.2149, 0.25, 0.3453], ["S", "2e", 0.0302, 0.25, 0.8277], ["S", "2e", 0.6233, 0.25, 0.8301], ["S", "2e", 0.7377, 0.25, 0.4466]], "relaxed_in": "r²SCAN+rVV10", "starting_structure": "a calculated one from the Materials Project"}, "ground_state": {"method": "r²SCAN+rVV10", "program": "our DFT code", "energy_above_hull_meV_per_atom": 0, "magnetic_order": "none"}, "notes_on_the_results": {"notes": ["Charges from +3 to −1 were calculated, in a supercell of 48 atoms whose images lie 9.7 Å apart. There, at one k-point, VASP relaxed 17 defect structures with PBEsol, and then, with r²SCAN+rVV10, the best at each charge that the defect held. A relaxation stops, often at its first step in the second functional, once it is predicted to gain under 4 meV more in the first or 8 meV in the second, and that gain is counted. One that runs out of steps may have up to 50 meV left. The size correction (after Kumagai and Oba) uses a static permittivity of 5.8 to 14.6 by axis. Of three sites it is on the one that is lowest at a charge of −1, by 0.02 and 0.83 eV in PBEsol. Its other charges were started only there, and on another site its levels may differ.", "VASP then ran HSE06 on five of the defect's structures and on the perfect cell, with the atoms held. Those are the states that were stable in r²SCAN or might become so, and the hybrid hasn't tested any other charge. The valence-band top is the perfect cell's highest level, moved by r²SCAN's step from its k-point to the true top, and the gap of 2.0 eV is HSE06's by our DFT code. These values leave out spin–orbit coupling, which hardly changes the ground state's gap.", "As the Fermi level rises through the gap, the defect's charge goes from +3 to +2, then +1, then 0, then −1. (+3/+2) lies 0.31 eV above the valence-band top and 1.67 eV below the conduction-band bottom. (+2/+1) lies 0.47 eV above the valence-band top and 1.51 eV below the conduction-band bottom. (+1/0) lies 1.12 eV above the valence-band top and 0.85 eV below the conduction-band bottom. (0/−1) lies 1.31 eV above the valence-band top and 0.66 eV below the conduction-band bottom.", "Counting from the valence-band top, the study from r²SCAN+rVV10's energies, in the same gap, has (+3/+2) at 0.21 eV; (+2/+1) at 0.47 eV; (+1/0) at 1.03 eV; (0/−1) at 1.32 eV.", "At a charge of −1, it has 1 S at 2.26 Å and 2 Hf at 2.64 Å, where S had 1 S at 2.08 Å and 2 Hf at 2.59 Å. At a charge of 0, with one unpaired electron and 50% of the atoms' spin on one As, it has 1 S at 2.21 Å, where S had 1 S at 2.08 Å. At a charge of +1, it has 2 S at 2.22 to 2.38 Å, where S had 1 S at 2.08 Å, and lies 0.8 Å off the site. At a charge of +2, with one unpaired electron and 53% of the atoms' spin on one As, it has 2 S at 2.19 to 2.30 Å, where S had 1 S at 2.08 Å, and lies 0.9 Å off the site. At a charge of +3, it has 3 S at 2.22 to 2.40 Å, where S had 1 S at 2.08 Å, and lies 1.2 Å off the site.", "The charges +2 and 0 are stable by 0.09 eV at most, which is within this method's error, so they may not all be stable."]}, "run_times": {"this_property": ["Our DFT code, r²SCAN single point, 2 runs (8 atoms): 3 s (60 k-points) and 7 s (252 k-points) on 4 vCPUs (AMD EPYC).", "Our DFT code, r²SCAN single point with band energies, 4 runs (8 atoms): from 4 s (60 k-points, bands at 11 k-points) to 10 s (120 k-points, bands at 4 k-points) on 4 vCPUs, summing to 27 s.", "Our DFT code, HSE06 single point with band energies (8 atoms, 96 k-points, bands at 4 k-points): 96 s on 16 vCPUs (Intel Xeon).", "Our DFT code, r²SCAN DFPT Γ-point phonons, permittivity and Born charges with their ground state (8 atoms, 96 k-points, 640-point k-mesh for the field's response in a reduced basis): 3.9 min on 16 vCPUs (AMD EPYC).", "pydefect, finite-size charge corrections, 22 runs: 2 to 3 s each on 4 vCPUs (Intel Xeon), summing to 45 s.", "Its runs, timed or not, include those on the perfect crystal, and the semilocal search for the defect's structures."]}}